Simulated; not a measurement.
{"formula": "VAlB4", "space_group": "Immm", "property": "magnetocrystalline anisotropy and orbital moments", "method": {"name": "r²SCAN with spin–orbit coupling, in the projected form, by second variation, summed by tetrahedra", "program": "dft", "known_error": "On 20 ferromagnetic metals in our tests, given their measured structures and orders, it had the measured easy direction for 16 and the anisotropy constant within a factor of two for 10, but another order can reverse its sign. r²SCAN has no unique form for spins that can tilt. On 60 random magnets with small cells, in the DFT code but with smearing, older PAW data and coarser k-meshes, the spin–orbit part in its multicollinear form, which we trust less, differed from the projected form's by a median of 21%, and had the other sign for 6. In the projected form, second variation came within 10% of self-consistent runs for 56 of the 58 of those that had both."}, "notes": ["The anisotropy is for 0 K, and includes the dipolar energy. We haven't tested the orbital moments against measurements.", "The remaining notes are on the crystal's structure and ground state.", "r²SCAN can give a metal moments that are too large, or that the real one lacks, and can choose the wrong order."], "structure": {"cell": {"a": 2.958, "b": 5.122, "c": 6.447}, "sites": [["V", "2a", 0, 0, 0], ["Al", "2c", 0.5, 0.5, 0], ["B", "8l", 0, 0.3348, 0.2485]], "relaxed_in": "r²SCAN", "starting_structure": "a calculated one from the Alexandria database"}, "values": {"anisotropy_constant_MJ_per_m3": 0.0049, "anisotropy_energy_meV_per_magnetic_atom": 0.0015, "easy_axis": "[−0.59 1 0]", "hard_axis": "[1 0.20 0]", "direction_is_clear_of_the_k_point_error": true, "orbital_moments_μB": {"spins along [−0.59 1 0]": {"V": -0.011}, "spins along c": {"V": -0.005}}}, "ground_state": {"method": "r²SCAN", "program": "dft", "energy_above_hull_meV_per_atom": 22, "magnetic_order": "antiferromagnetic"}, "notes_on_the_results": {"notes": ["In the calculated order, spins are opposed in all of the V–V pairs at 2.96 Å. The real crystal's pattern can be another.", "Spin–orbit coupling is added to the collinear state by second variation. In r²SCAN the spin moments within atomic spheres are V ±0.88 μB.", "The easiest direction is [−0.59 1 0]. Spins along c cost 0.0015 meV per magnetic atom more, and along [1 0.20 0], the hardest, 0.0063. The barrier between the first two is K = 0.0049 MJ/m³, to within about 0.0008 from the k-points and how they are summed. The order has less symmetry than the crystal, and this is for the domain whose spins are reversed by the shortest step along [1 −1 1] and kept by that along [111].", "In meV per magnetic atom, the energy along c less that along [−0.59 1 0] is made of +0.0038 from spin–orbit coupling in second variation with smearing, −0.0002 from removing the smearing and −0.0021 from the dipolar fields between the atoms (without a sample's shape). Half the change in each element's spin–orbit energy is V +0.0038, Al +0.0001, B −0.0001. That splits what two elements cause together equally between them, and would add up to the first part if second order were exact.", "Orbital moments are means over a site's atoms, projected on orthogonalised (Löwdin) atomic orbitals, in second variation, and positive where parallel to the atom's spin.", "The dipolar part is summed over the spin density of the run without spin–orbit coupling. It leaves out each atom's field on itself, taking an atom to be all the points that lie nearest to it. With touching spheres as the atoms, it would be −0.0016 meV per magnetic atom, in place of −0.0021.", "In its projected form, r²SCAN sees the spin density only along the direction that is being tested, so a tilt of the spins away from that direction has no exchange field.", "The finest k-mesh has 3,528 points. The directions' energies are summed on it by tetrahedra, which have no smearing but converge more slowly with the k-mesh. The density, the spin and orbital moments and the elements' shares have a Gaussian smearing of 0.1 eV. The PAW data and the cutoff, of 429 eV, are the defaults of the DFT code."]}, "run_times": {"this_property": ["r²SCAN single point (12 atoms, 441 k-points, spin-polarised): 12 s on 4 vCPUs (Intel Xeon).", "NumPy and SciPy, dipolar sum over the spin density: 4 s on 4 vCPUs (Intel Xeon).", "r²SCAN single point with force-theorem magnetic anisotropy, continued from the converged state (12 atoms, 441 k-points, 3,528-point k-mesh for the non-self-consistent bands, spin-polarised): 3.5 min on 4 vCPUs (Intel Xeon).", "Together these used 15 vCPU-minutes."]}}